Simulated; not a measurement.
{"formula": "ZrAuGa", "space_group": "P-6m2", "property": "phonon-limited electrical resistivity", "method": {"name": "Harmonic phonons and their coupling to the electrons by linear response in r²SCAN, without spin–orbit coupling, and then the Boltzmann equation, whose result our own script scales to the converged plasma energy", "program": "dft", "known_error": "In our tests it gave 0.35 to 1.6 times the measured resistivities of 37 compounds, and typically 0.85 times."}, "notes": ["The mesh of phonons stands for a supercell 13 Å wide. The electrons' smearing of 0.4 eV, with which the phonons were calculated, can hide a weak charge-density wave. For the sums over the Fermi surface, the phonons and their coupling were interpolated onto a much denser mesh.", "The resistivity that is given without an axis is the inverse of the conductivity's mean over directions, the mean free path is a mean too, and the plasma energy a root mean square.", "The wire is a square one along the best of three directions at right angles, whose walls scatter every electron diffusely. Wires in other directions may differ: in our two tests on cubic metals, they gave up to 7% more in NiAl, and about twice as much in ReO₃.", "In our tests on 20 superconductors, λ in r²SCAN was typically 1.5 times the value inferred from experiment."], "caution": "Some of these results are doubtful; see the notes after them.", "values": {"resistivity_300K_microohm_cm": 55, "resistivity_by_axis_300K_microohm_cm": {"a": 45, "c": 95}, "resistivity_rise_300K_percent_per_K": 0.35, "resistivity_77K_microohm_cm": 10, "resistivity_of_8nm_wire_along_best_of_three_axes_300K_microohm_cm": 100, "current_weighted_mean_free_path_300K_nm": 15, "drude_lifetime_300K_fs": 18, "electronic_thermal_conductivity_by_wiedemann_franz_300K_W_per_m_K": 13, "plasma_energy_eV": 2.3, "plasma_energy_by_axis_eV": {"a": 2.4, "c": 1.9}, "root_mean_square_fermi_speed_1e6_m_per_s": 0.3, "states_of_both_spins_at_fermi_level_per_eV_per_atom": 0.39, "electron_phonon_coupling_lambda": 0.32, "transport_electron_phonon_coupling": 0.29, "phonon_energy_below_which_half_of_the_transport_coupling_lies_meV": 12, "phonon_energy_below_which_half_of_the_resistivity_at_77K_lies_meV": 12}, "structure": {"cell": {"a": 4.344, "c": 6.795}, "sites": [["Zr", "1a", 0, 0, 0], ["Zr", "1b", 0, 0, 0.5], ["Au", "2h", "1/3", "2/3", 0.2119], ["Ga", "2i", "2/3", "1/3", 0.2888]], "relaxed_in": "r²SCAN", "starting_structure": "a calculated one from the Materials Project"}, "ground_state": {"method": "r²SCAN", "program": "dft", "energy_above_hull_meV_per_atom": 0, "magnetic_order": "none"}, "notes_on_the_results": {"notes": ["The density of states is averaged over much less than 0.1 eV, and a mean over that range differs from it.", "In μΩ cm, the resistivity is 1207 times the transport coupling, λ_tr, over the square of the plasma energy in eV, times 0.97 for how fully 300 K excites the phonons, and times 0.81 for the rest: the current favours the states that scatter least, and the bands change within kT of the Fermi level. The rise with temperature and the value at 77 K are by Ziman's formula, which at 77 K lay 10 to 80% above the full Boltzmann equation in our tests.", "The mean free path isn't scaled to the converged plasma energy, and its convergence with the mesh for the Fermi surface wasn't checked. With an eighth of the points on the mesh for the Fermi surface, the resistivity comes out 3% higher, and changes by up to 4% along single directions, and the wire's differs by 6%. The full mesh's density of states is within 3% of the converged one. The phonons' own mesh wasn't refined. At q = (0.5, 0, 0) and q = (0.5, 0, 0.5) in the reciprocal axes of the cell that is given, where a distortion would double the primitive cell, the phonons are merely interpolated, so an instability there could be missed.", "The Fermi level lies on a narrow peak, where the density of states is 38% above its mean over about 0.2 eV either way. The smeared phonons don't feel that peak, and scattering would wash it out, so λ may be too high. Spin–orbit coupling is left out, which may matter with Au.", "The remaining notes are on the crystal's structure and ground state.", "Learned potentials relaxed some other structures of this formula and put them higher, and DFT didn't calculate them, so one may still be lower."]}, "run_times": {"this_property": ["r²SCAN single point, 2 runs (6 atoms): 8 s (108 k-points) and 22 s (1,152 k-points) on 4 vCPUs (AMD EPYC).", "r²SCAN relaxation (6 atoms, 486 k-points, 2 steps): 16 s on 4 vCPUs (AMD EPYC).", "r²SCAN DFPT electron–phonon coupling with its ground state, Boltzmann resistivity and Eliashberg equations (6 atoms, 486 k-points, 18-point q-mesh, 9,216-point fine k- and q-mesh): 20 min on 60 vCPUs (Intel Xeon).", "Together these used 20 vCPU-hours."]}}